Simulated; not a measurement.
{"property": "adsorption energy", "adsorbate": "SiH3(NMe2)", "adsorbate_name": "(dimethylamino)silane", "adsorbate_formula": "C2H9NSi", "surface": "bare Re(0001)", "series": ["Adsorption of SiH3(NMe2) on the close-packed faces of bare metals, changing the metal"], "definition": "The energy of the slab with one adsorbate, less those of the relaxed clean slab and the free adsorbate, so that a negative one means binding. It has no zero-point, thermal or spin–orbit term.", "method": "Plane-wave PAW DFT, with a dipole correction and Gaussian smearing of 0.2 eV, extrapolated to none. r²SCAN+rVV10 relaxed the slabs at a cutoff of 570 eV with a shifted 2×2 mesh, and their energies are single points with a Γ-centred 3×3 mesh. rev-vdW-DF2 and vdW-DF2 each relaxed the lowest structure and its references again, with no search of its own (so a looser form may be lower in it) and with the slab scaled to its own lattice, at 510 eV (570 for vdW-DF2). The free adsorbate is in a box, at Γ with 0.01 eV of smearing, relaxed from a conformer that the learned potential OrbMol chose. The DFT code's cutoffs are the middle of a smooth edge, and its single points have its search for lower electronic states. The slab's runs have no spin.", "slab": "The slab was cut from the bulk crystal, with 4 atomic layers. The lowest 2 are held at the bulk's places. Its cell has 64 Re, and one adsorbate on one side, which is 0.95 per nm².", "search": "The learned potential PET-MAD with D3 and another learned potential proposed poses from 240 starts and 48 further moves. DFT took a few steps in 5 trials, and went on to relax 3. The search was for the whole molecule, and didn't look for its reactions, whose products may lie much lower. Starts were put in contact, so a barrier may lie between the gas and a structure here.", "known_errors": "Against 16 measured energies of NH₃ and small organic molecules on Cu, Ag, Au and Pt, r²SCAN+rVV10 failed our check. It missed them by 0.22 eV on average (31% of their mean), always binding too strongly, and changes between like cases by 0.22 eV (42%). The other methods' errors in the energies were 11% in rev-vdW-DF2, 34% in vdW-DF2 and 55% in RPBE (4 cases). None of those adsorbates had Si. Against the RPA on its own structures, on Cu, Ru, Mo and TiN, r²SCAN+rVV10 bound molecules more strongly by 0.42 eV on average (44%, in 38 cases), and atoms and radicals by 0.45 eV (12%, in 17). rev-vdW-DF2 did so by 21% and 13%. In 70 random cases, two searches that were at least as thorough as this one differed by over 0.05 eV in five (by up to 1.2 eV, or about 50%), and in a sixth only one of them found a minimum with the molecule whole. So a lower structure is missed in a few per cent or more. In 25 cases, 1.3 to 2 times the area moved the energy by 0.02 eV on average (1%), and 0.19 at most. On ten metallic faces two more held layers moved CO's and O's energies by 0.06 eV on average (2%), and by 0.13 at most.", "adsorption_energy_eV": {"r²SCAN+rVV10": -3.65, "rev-vdW-DF2": -3.17, "vdW-DF2": -1.73}, "agreement": "The 3 functionals agree on the sign. They span 1.92 eV, or 53% of r²SCAN+rVV10's value.", "log10_of_the_desorption_rate_per_s": {"about": "Only an estimate, which takes the binding energy for the barrier. Its prefactor of 1e16 per second is assumed, and could be off by two or three powers of ten. Each 0.1 eV of error in the energy is about another, and r²SCAN+rVV10 mostly binds too strongly, so the true rate is probably higher, and may lie outside the range. A reaction may come first.", "150 °C": {"r²SCAN+rVV10": -27, "range_over_the_functionals": [-27, -5]}, "300 °C": {"r²SCAN+rVV10": -16, "range_over_the_functionals": [-16, 1]}}, "in_r²SCAN+rVV10": {"geometry": {"about": "A bond here is a distance within 0.4 Å of the sum of two covalent radii, or 0.3 Å with H.", "binding": "Its Si is bonded to 2 Re of the surface; 2 of its H are each bonded to 1 Re of the surface; its N is bonded to 1 Re of the surface.", "bonds_to_the_surface": {"adsorbate Si (which had bonds to 3 H and 1 N) to surface Re": {"ang": [2.46, 2.46], "bond_index_ICOBI": [0.42, 0.42]}, "adsorbate H (which had bonds to 1 Si) to surface Re": {"ang": [1.77, 1.77], "bond_index_ICOBI": [0.31, 0.31]}, "adsorbate N (which had bonds to 2 C and 1 Si) to surface Re": {"ang": [2.3], "bond_index_ICOBI": [0.33]}}, "height_of_its_lowest_Si_over_the_outermost_Re_ang": 2.03, "its_most_changed_bonds_free_and_adsorbed_ang": {"Si–H": [[1.483, 1.749], [1.483, 1.745], [1.496, 1.493]], "Si–N": [[1.717, 1.816]], "C–N": [[1.45, 1.473], [1.45, 1.473]]}, "angles_free_and_adsorbed_deg": {"at its bonded N": [[112.9, 120.3, 120.3], [108.1, 115.0, 115.3]]}, "largest_move_in_the_slab_but_for_H_ang": {"Re": 0.1}, "shortest_distance_to_its_periodic_images_ang": 6.51}, "parts_of_the_energy_eV": {"straining_the_slab": 0.19, "straining_the_adsorbate": 2.01, "joining_the_two_in_those_shapes": -5.85}, "rVV10's_term_within_the_whole_eV": -0.64, "bader_charges_e": {"net_on_the_adsorbate's_atoms": -0.28, "at_its_closest_bonds_before_and_after": {"adsorbate Si (which had bonds to 3 H and 1 N)": [2.9, 2.14], "adsorbate H (which had bonds to 1 Si)": [-0.7, -0.5], "adsorbate N (which had bonds to 2 C and 1 Si)": [-1.54, -1.44], "surface Re": [-0.08, -0.04]}}, "dipole_of_the_free_adsorbate_debye": 1.03, "work_function_clean_and_covered_eV": [5.11, 4.23], "d_band_centre_of_the_clean_site_from_the_fermi_level_eV": {"Re": -0.39}, "other_relaxed_structures": [{"binding": "Its Si is bonded to 3 Re of the surface; 3 of its H are each bonded to 1 Re of the surface.", "closest_bonds": ["adsorbate Si (which had bonds to 3 H and 1 N) to surface Re, 2.46 Å", "adsorbate Si (which had bonds to 3 H and 1 N) to surface Re, 2.46 Å"], "energy_from_the_same_zero_eV": -3.38}, {"binding": "It is split into C2H8NSi (bonded to the surface's Re) and H (bonded to the surface's Re). Within the adsorbate 1 Si–H bond opened.", "energy_from_the_same_zero_eV": -3.47}], "structure": {"about": "In Å, from the slab's nearest atom, with z along the outward normal.", "cell_ang": [[11.006, 0.0, 0.0], [-5.503, 9.532, 0.0], [0.0, 0.0, 28.0]], "adsorbate": ["Si 1.09 -1.02 1.95", "H 1.70 -2.64 1.74", "H 0.00 0.33 1.74", "H 0.52 -1.35 3.29", "C 2.50 1.15 2.97", "N 2.64 -0.14 2.27", "C 3.68 -0.92 2.96", "H 3.43 1.72 2.89", "H 2.25 0.99 4.02", "H 1.70 1.75 2.52", "H 4.64 -0.40 2.89", "H 3.42 -1.05 4.02", "H 3.78 -1.91 2.50"], "nearest_atoms_of_the_slab": ["Re 0.00 0.00 0.00", "Re 1.43 -2.47 -0.01", "Re 2.83 -0.02 -0.02", "Re 4.20 -2.43 -0.11", "Re 1.43 2.37 -0.11", "Re 2.80 -4.82 -0.10", "Re -1.34 2.36 -0.10", "Re 4.18 2.36 -0.10", "Re 5.56 -0.04 -0.10", "Re 0.03 -4.82 -0.09", "Re -2.72 -0.04 -0.10", "Re -1.36 -2.44 -0.10"]}}, "as_the_other_functionals_relaxed_it": {"rev-vdW-DF2": {"lattice_longer_by_percent": 0.5, "bond_from_its_Si_to_Re_ang": 2.48}, "vdW-DF2": {"lattice_longer_by_percent": 3.0, "bond_from_its_Si_to_Re_ang": 2.54}}, "orbital_levels_from_the_vacuum_eV": {"about": "An empty level within 1.2 eV of the vacuum is left out.", "r²SCAN+rVV10": {"free_adsorbate": {"highest_filled": -5.36}}}, "runs_below": "They are those on the slab with its adsorbate, and any that ran out of memory. The references' had like inputs, and are left out with their warnings. The first steps were stopped after six on purpose, which the DFT code can call a failure.", "run_times": ["relaxations with a learned potential, and not DFT (77 atoms): 14 s on one shared H100.", "search for poses with the learned potential PET-MAD-S 1.6.0 and D3 (77 atoms): 517 s on 16 vCPUs (Intel Xeon).", "r²SCAN+rVV10 first steps from several poses in the DFT code, 2 runs (77 atoms): 163 to 1,183 s each on 8 vCPUs (AMD EPYC, Intel Xeon).", "r²SCAN+rVV10 relaxation, 3 runs (77 atoms): 75 to 293 s each on 8 vCPUs (AMD EPYC).", "run in the DFT code that needed more memory: 418 s on 8 vCPUs (AMD EPYC).", "r²SCAN+rVV10 single point (77 atoms): 671 s on 16 vCPUs (Intel Xeon).", "r²SCAN+rVV10 single point, 2 runs (77 atoms): 325 to 343 s each on 8 vCPUs (AMD EPYC).", "rev-vdW-DF2 relaxation (77 atoms): 286 s on 8 vCPUs (Intel Xeon).", "rev-vdW-DF2 single point (77 atoms): 232 s on 8 vCPUs (Intel Xeon).", "vdW-DF2 relaxation (77 atoms): 304 s on 8 vCPUs (Intel Xeon).", "vdW-DF2 single point (77 atoms): 196 s on 8 vCPUs (Intel Xeon)."]}